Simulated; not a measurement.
{"formula": "HfFe4Al8", "space_group": "I4/mmm", "property": "surface energy and work function", "of": {"face": "(1 0 1)", "terminations": ["Al, with Fe2Al2 at 0.69 Å beneath it as cut", "Al, with HfFe2Al2 at 1.22 Å beneath it as cut"]}, "method": {"name": "r²SCAN on a slab", "program": "dft", "known_error": "In our r²SCAN tests on four faces of Fe and Ni, work functions were 0.25 to 1.0 eV too low, and Fe's mean surface energy matched measurement; other magnets' are untested."}, "notes": ["The slab was started in the crystal's magnetic order, and no other was tried at the face.", "The surface stress is rough: in our test on one face of a metal, it went from 0.8 to 1.9 N/m with the mesh and the thickness.", "The moments are sizes, for each element's outermost atoms, however deep those lie. Each is within a sphere whose radius is about 0.4 of its atom's shortest bond, so a change in that bond at the face changes the value by that alone.", "The cut breaks 23.6 Al–Al (2.61 to 3.15 Å), 18.8 Fe–Al (2.49 to 2.59 Å), 11.8 Hf–Al (2.90 to 3.08 Å), 4.7 Fe–Fe (2.47 Å) and 4.7 Hf–Fe (3.27 Å) bonds per nm², for the two new faces together.", "The slab's two sides differ, so its energy and stress are their means, and any pair of numbers is in the order of the terminations.", "The slab is bare and stoichiometric. A learned potential (PET-OMat) chose its cut and starting positions, from which r²SCAN relaxed it, with its middle held. A reconstruction may have been missed, and no other thickness was tried.", "The values leave out spin–orbit coupling.", "The remaining notes are on the crystal's structure and ground state.", "r²SCAN can give a metal moments that are too large, or that the real one lacks, and can choose the wrong order."], "structure": {"cell": {"a": 8.576, "c": 4.941}, "sites": [["Hf", "2a", 0, 0, 0], ["Fe", "8f", 0.25, 0.25, 0.25], ["Al", "8i", 0.3382, 0, 0], ["Al", "8j", 0.2847, 0.5, 0]], "relaxed_in": "r²SCAN", "starting_structure": "a calculated one from the Materials Project", "slab": {"atoms": 39, "thickness_A": 12.8, "surface_cell": {"a": 6.55, "b": 6.55, "gamma": 81.8}}}, "values": {"mean_surface_energy_J_per_m2": 1.95, "work_function_eV": [4.26, 4.24], "mean_tensile_surface_stress_averaged_over_directions_N_per_m": 1.0, "outer_atoms_move_out_from_slab_middle_A": [{"Al": -0.19}, {"Al": -0.08}], "moment_within_spheres_of_topmost_atoms_μB": [{"Fe": 2.38}, {"Fe": 2.4}], "their_moment_within_spheres_in_the_crystal_μB": [{"Fe": 1.84}, {"Fe": 1.84}]}, "ground_state": {"method": "r²SCAN", "program": "dft", "energy_above_hull_meV_per_atom": 0, "magnetic_order": "ferromagnetic"}, "notes_on_the_results": {"notes": ["Another cut of this face gives 1.99 J/m², as the mean of its two sides."]}, "run_times": {"this_property": ["The learned potential PET-OMat, first guess at the structure, which DFT may not use (13 atoms): 9 s on 4 vCPUs (Intel Xeon).", "The learned potential PET-OMat, screening and relaxations of candidate slabs, 3 runs (at most 96 atoms): from 72 s (1 face) to 4.7 min (12 faces) on 16 vCPUs (AMD EPYC), summing to 7.2 min.", "r²SCAN relaxation in a fixed cell (39 atoms, 40 k-points, spin-polarised, cell with vacuum, 5 steps): 6 s on one H100 GPU.", "r²SCAN relaxation in a fixed cell, 4 runs (spin-polarised, cell with vacuum): from 55 s (26 atoms, 64 k-points, 5 steps) to 2.1 min (52 atoms, 24 k-points, 5 steps) on 16 vCPUs (AMD EPYC), summing to 7.0 min.", "r²SCAN single point, 6 runs (spin-polarised): from 65 s (26 atoms, 605 k-points) to 2.4 min (39 atoms, 81 k-points, cell with vacuum) on 16 vCPUs, summing to 11 min.", "r²SCAN single point, 3 runs (spin-polarised): from 73 s (13 atoms, 11×11×11 k-mesh) to 2.4 min (26 atoms, 121 k-points, cell with vacuum) on 4 vCPUs, summing to 5.0 min.", "Together these used 7.0 vCPU-hours and 6 s of an H100.", "These runs were for 5 cuts of its faces together."]}}